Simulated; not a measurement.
{"material": "amorphous Ca₀.₇Zr₀.₃O₁.₃ on 4H-SiC", "family": "amorphous insulators on GaN and silicon carbide", "design": {"channel": "4H-SiC", "host": "Ca", "guest": "Zr", "share": 0.3, "nitrogen": 0}, "what": "one periodic stack of amorphous Ca₀.₇Zr₀.₃O₁.₃ and 4H-SiC(0001), with two interfaces", "formula": "Ca30Zr13C120H24O68Si120", "method": "Quenched from the melt with the learned potential PET-MAD, and partly relaxed in r²SCAN with the channel's inner planes held. The barriers use this stack's line-up, HSE06 edges for the channel, and dielectric-dependent PBE0 edges for the vibrating glass. The channel is two mirrored halves, whose backs are capped with hydrogen and face each other across a gap.", "check_against_measurements": {"summary": "Barriers for holes were compared with 18 photoemission values from three groups, mostly of simple oxides on GaN. A change of insulator within one group's values was 0.63 eV off, against 1.03 eV for predicting no change, but among the metal oxides alone it was hardly better than predicting no change. Barriers for electrons failed the same check (1.6 eV off, no better than no change), and oxynitrides, the interface's own dipole and the other properties are unchecked.", "properties": {"barrier for holes": {"bar": "missed, with an error in a change of 0.63 eV, where 0.5 was allowed and predicting no change gives 1.03", "least_change_taken_as_resolved": "0.65 eV"}}, "failed": {"barrier for electrons": "an error in a change of 1.63 eV, against a bar of 0.50 and 1.60 for predicting no change"}}, "known_limit": "Against 12 measured cases on GaN and SiC, ten of this method's conduction edges were within about 0.8 eV, as often high as low. MgO's was about 3 eV too low, and that of an oxide of Al and Ti 1.5 eV too high. So a change in the barrier for electrons between insulators was no better than predicting none.", "caveats": ["By our own rule, a cell is partly crystallised if its cations' strongest Bragg peak is over half a perfect crystal's. Glassy ones have 0.15 to 0.4 of it, and some lie between.", "The hybrid's gaps of these glasses can miss those of real films by about 2 eV either way. Silica's is 9.9 eV against a measured 8.9 (Afanas'ev and Stesmans, 2000), and MgO's barriers on GaN are 2.3 eV for holes and 0.1 for electrons, against a measured 1.2 and 2.8 (Supardan and colleagues, 2019)."], "quench_ps": 13.8, "partly_crystallised": false, "strongest_bragg_peak_of_the_cations": 0.379, "barriers_ev": {"electrons": 0.573, "holes": 1.87}, "r2scan_gap_at_one_k_point_ev": 0.737, "largest_force_left_ev_angstrom": 0.279, "structure_from_learned_potential": {"lattice_angstrom": [[9.228, 5.328, 0.0], [-9.228, 5.328, 0.0], [0.0, 0.0, 48.149]], "sites_fractional": [["Si", 0.0016, 0.502, 0.5615], ["Si", 0.1712, 0.839, 0.569], ["Si", 0.0003, 0.0043, 0.5714], ["Si", 0.171, 0.3405, 0.5718], ["Si", 0.3376, 0.6716, 0.5705], ["Si", 0.3348, 0.1696, 0.5707], ["Si", 0.5058, 0.5026, 0.5701], ["Si", 0.6676, 0.8346, 0.571], ["Si", 0.5044, 0.0038, 0.5685], ["Si", 0.6699, 0.3376, 0.5701], ["Si", 0.8361, 0.6727, 0.5697], ["Si", 0.8323, 0.1659, 0.5712], ["C", 0.1698, 0.6699, 0.5563], ["C", 0.336, 0.004, 0.5561], ["C", 0.1681, 0.1716, 0.5578], ["C", 0.3373, 0.5041, 0.5576], ["C", 0.5012, 0.835, 0.5562], ["C", 0.5024, 0.3348, 0.5568], ["C", 0.6696, 0.6688, 0.5563], ["C", 0.8344, 0.0022, 0.557], ["C", 0.6706, 0.1719, 0.5566], ["C", 0.8352, 0.5045, 0.556], ["C", 0.0032, 0.8379, 0.557], ["C", 0.0015, 0.3341, 0.5569], ["Si", 0.168, 0.6679, 0.5162], ["Si", 0.3337, 0.0013, 0.517], ["Si", 0.167, 0.1676, 0.5179], ["Si", 0.3346, 0.5007, 0.5177], ["Si", 0.5006, 0.8333, 0.5172], ["Si", 0.4998, 0.333, 0.5174], ["Si", 0.667, 0.6674, 0.5173], ["Si", 0.8331, 0.0, 0.5177], ["Si", 0.6671, 0.1671, 0.5173], ["Si", 0.8326, 0.5006, 0.5162], ["Si", 0.0002, 0.835, 0.5174], ["Si", 0.0001, 0.3321, 0.5166], ["C", 0.1667, 0.5, 0.5039], ["C", 0.3333, 0.8333, 0.5039], ["C", 0.1667, 1.0, 0.5039], ["C", 0.3333, 0.3333, 0.5039], ["C", 0.5, 0.6667, 0.5039], ["C", 0.5, 0.1667, 0.5039], ["C", 0.6667, 0.5, 0.5039], ["C", 0.8333, 0.8333, 0.5039], ["C", 0.6667, 1.0, 0.5039], ["C", 0.8333, 0.3333, 0.5039], ["C", 0.0, 0.6667, 0.5039], ["C", 0.0, 0.1667, 0.5039], ["Si", 0.1667, 0.5, 0.4646], ["Si", 0.3333, 0.8333, 0.4646], ["Si", 0.1667, 1.0, 0.4646], ["Si", 0.3333, 0.3333, 0.4646], ["Si", 0.5, 0.6667, 0.4646], ["Si", 0.5, 0.1667, 0.4646], ["Si", 0.6667, 0.5, 0.4646], ["Si", 0.8333, 0.8333, 0.4646], ["Si", 0.6667, 1.0, 0.4646], ["Si", 0.8333, 0.3333, 0.4646], ["Si", 0.0, 0.6667, 0.4646], ["Si", 0.0, 0.1667, 0.4646], ["C", 0.1667, 0.6667, 0.4515], ["C", 0.3333, 0.0, 0.4515], ["C", 0.1667, 0.1667, 0.4515], ["C", 0.3333, 0.5, 0.4515], ["C", 0.5, 0.8333, 0.4515], ["C", 0.5, 0.3333, 0.4515], ["C", 0.6667, 0.6667, 0.4515], ["C", 0.8333, 0.0, 0.4515], ["C", 0.6667, 0.1667, 0.4515], ["C", 0.8333, 0.5, 0.4515], ["C", 0.0, 0.8333, 0.4515], ["C", 0.0, 0.3333, 0.4515], ["Si", 0.1667, 0.6667, 0.4123], ["Si", 0.3333, 0.0, 0.4123], ["Si", 0.1667, 0.1667, 0.4123], ["Si", 0.3333, 0.5, 0.4123], ["Si", 0.5, 0.8333, 0.4123], ["Si", 0.5, 0.3333, 0.4123], ["Si", 0.6667, 0.6667, 0.4123], ["Si", 0.8333, 0.0, 0.4123], ["Si", 0.6667, 0.1667, 0.4123], ["Si", 0.8333, 0.5, 0.4123], ["Si", 0.0, 0.8333, 0.4123], ["Si", 0.0, 0.3333, 0.4123], ["C", 1.0, 0.5, 0.3993], ["C", 0.1667, 0.8333, 0.3993], ["C", 0.0, 0.0, 0.3993], ["C", 0.1667, 0.3333, 0.3993], ["C", 0.3333, 0.6667, 0.3993], ["C", 0.3333, 0.1667, 0.3993], ["C", 0.5, 0.5, 0.3993], ["C", 0.6667, 0.8333, 0.3993], ["C", 0.5, 1.0, 0.3993], ["C", 0.6667, 0.3333, 0.3993], ["C", 0.8333, 0.6667, 0.3993], ["C", 0.8333, 0.1667, 0.3993], ["Si", 1.0, 0.5, 0.36], ["Si", 0.1667, 0.8333, 0.36], ["Si", 0.0, 0.0, 0.36], ["Si", 0.1667, 0.3333, 0.36], ["Si", 0.3333, 0.6667, 0.36], ["Si", 0.3333, 0.1667, 0.36], ["Si", 0.5, 0.5, 0.36], ["Si", 0.6667, 0.8333, 0.36], ["Si", 0.5, 1.0, 0.36], ["Si", 0.6667, 0.3333, 0.36], ["Si", 0.8333, 0.6667, 0.36], ["Si", 0.8333, 0.1667, 0.36], ["C", 0.1667, 0.6667, 0.3469], ["C", 0.3333, 0.0, 0.3469], ["C", 0.1667, 0.1667, 0.3469], ["C", 0.3333, 0.5, 0.3469], ["C", 0.5, 0.8333, 0.3469], ["C", 0.5, 0.3333, 0.3469], ["C", 0.6667, 0.6667, 0.3469], ["C", 0.8333, 0.0, 0.3469], ["C", 0.6667, 0.1667, 0.3469], ["C", 0.8333, 0.5, 0.3469], ["C", 0.0, 0.8333, 0.3469], ["C", 0.0, 0.3333, 0.3469], ["H", 0.1667, 0.6667, 0.3247], ["H", 0.3333, 0.0, 0.3247], ["H", 0.1667, 0.1667, 0.3247], ["H", 0.3333, 0.5, 0.3247], ["H", 0.5, 0.8333, 0.3247], ["H", 0.5, 0.3333, 0.3247], ["H", 0.6667, 0.6667, 0.3247], ["H", 0.8333, 0.0, 0.3247], ["H", 0.6667, 0.1667, 0.3247], ["H", 0.8333, 0.5, 0.3247], ["H", 0.0, 0.8333, 0.3247], ["H", 0.0, 0.3333, 0.3247], ["Si", 0.002, 0.5025, 0.0074], ["Si", 0.1652, 0.8337, 0.9995], ["Si", 0.001, 0.001, 1.0], ["Si", 0.1716, 0.3332, 0.9996], ["Si", 0.3353, 0.6645, 0.0005], ["Si", 0.3342, 0.1678, 0.9997], ["Si", 0.5006, 0.5002, 0.999], ["Si", 0.6667, 0.8359, 0.9993], ["Si", 0.4997, 0.003, 0.999], ["Si", 0.6713, 0.336, 0.9979], ["Si", 0.8358, 0.6737, 0.0002], ["Si", 0.8321, 0.1656, 0.9985], ["C", 0.1698, 0.6689, 0.0134], ["C", 0.3324, 0.9999, 0.0127], ["C", 0.167, 0.1668, 0.0132], ["C", 0.3343, 0.4988, 0.0135], ["C", 0.4996, 0.8348, 0.0126], ["C", 0.5036, 0.3346, 0.0121], ["C", 0.6664, 0.6682, 0.0126], ["C", 0.8344, 0.0017, 0.0127], ["C", 0.6686, 0.169, 0.0122], ["C", 0.8347, 0.5036, 0.0128], ["C", 0.0017, 0.8362, 0.0136], ["C", 0.0016, 0.3333, 0.012], ["Si", 0.1679, 0.6679, 0.0531], ["Si", 0.3332, 0.0003, 0.0519], ["Si", 0.167, 0.1666, 0.0522], ["Si", 0.3341, 0.4996, 0.0523], ["Si", 0.5004, 0.8338, 0.0519], ["Si", 0.5006, 0.3333, 0.0516], ["Si", 0.6663, 0.6672, 0.0519], ["Si", 0.833, 0.9999, 0.052], ["Si", 0.6665, 0.1666, 0.0516], ["Si", 0.8325, 0.5004, 0.0528], ["Si", 0.0004, 0.8346, 0.0524], ["Si", 0.0001, 0.3324, 0.0527], ["C", 0.1667, 0.5, 0.0653], ["C", 0.3333, 0.8333, 0.0653], ["C", 0.1667, 1.0, 0.0653], ["C", 0.3333, 0.3333, 0.0653], ["C", 0.5, 0.6667, 0.0653], ["C", 0.5, 0.1667, 0.0653], ["C", 0.6667, 0.5, 0.0653], ["C", 0.8333, 0.8333, 0.0653], ["C", 0.6667, 1.0, 0.0653], ["C", 0.8333, 0.3333, 0.0653], ["C", 0.0, 0.6667, 0.0653], ["C", 0.0, 0.1667, 0.0653], ["Si", 0.1667, 0.5, 0.1046], ["Si", 0.3333, 0.8333, 0.1046], ["Si", 0.1667, 1.0, 0.1046], ["Si", 0.3333, 0.3333, 0.1046], ["Si", 0.5, 0.6667, 0.1046], ["Si", 0.5, 0.1667, 0.1046], ["Si", 0.6667, 0.5, 0.1046], ["Si", 0.8333, 0.8333, 0.1046], ["Si", 0.6667, 1.0, 0.1046], ["Si", 0.8333, 0.3333, 0.1046], ["Si", 0.0, 0.6667, 0.1046], ["Si", 0.0, 0.1667, 0.1046], ["C", 0.1667, 0.6667, 0.1177], ["C", 0.3333, 0.0, 0.1177], ["C", 0.1667, 0.1667, 0.1177], ["C", 0.3333, 0.5, 0.1177], ["C", 0.5, 0.8333, 0.1177], ["C", 0.5, 0.3333, 0.1177], ["C", 0.6667, 0.6667, 0.1177], ["C", 0.8333, 0.0, 0.1177], ["C", 0.6667, 0.1667, 0.1177], ["C", 0.8333, 0.5, 0.1177], ["C", 0.0, 0.8333, 0.1177], ["C", 0.0, 0.3333, 0.1177], ["Si", 0.1667, 0.6667, 0.1569], ["Si", 0.3333, 0.0, 0.1569], ["Si", 0.1667, 0.1667, 0.1569], ["Si", 0.3333, 0.5, 0.1569], ["Si", 0.5, 0.8333, 0.1569], ["Si", 0.5, 0.3333, 0.1569], ["Si", 0.6667, 0.6667, 0.1569], ["Si", 0.8333, 0.0, 0.1569], ["Si", 0.6667, 0.1667, 0.1569], ["Si", 0.8333, 0.5, 0.1569], ["Si", 0.0, 0.8333, 0.1569], ["Si", 0.0, 0.3333, 0.1569], ["C", 1.0, 0.5, 0.1698], ["C", 0.1667, 0.8333, 0.1698], ["C", 0.0, 0.0, 0.1698], ["C", 0.1667, 0.3333, 0.1698], ["C", 0.3333, 0.6667, 0.1698], ["C", 0.3333, 0.1667, 0.1698], ["C", 0.5, 0.5, 0.1698], ["C", 0.6667, 0.8333, 0.1698], ["C", 0.5, 1.0, 0.1698], ["C", 0.6667, 0.3333, 0.1698], ["C", 0.8333, 0.6667, 0.1698], ["C", 0.8333, 0.1667, 0.1698], ["Si", 1.0, 0.5, 0.2092], ["Si", 0.1667, 0.8333, 0.2092], ["Si", 0.0, 0.0, 0.2092], ["Si", 0.1667, 0.3333, 0.2092], ["Si", 0.3333, 0.6667, 0.2092], ["Si", 0.3333, 0.1667, 0.2092], ["Si", 0.5, 0.5, 0.2092], ["Si", 0.6667, 0.8333, 0.2092], ["Si", 0.5, 1.0, 0.2092], ["Si", 0.6667, 0.3333, 0.2092], ["Si", 0.8333, 0.6667, 0.2092], ["Si", 0.8333, 0.1667, 0.2092], ["C", 0.1667, 0.6667, 0.2223], ["C", 0.3333, 0.0, 0.2223], ["C", 0.1667, 0.1667, 0.2223], ["C", 0.3333, 0.5, 0.2223], ["C", 0.5, 0.8333, 0.2223], ["C", 0.5, 0.3333, 0.2223], ["C", 0.6667, 0.6667, 0.2223], ["C", 0.8333, 0.0, 0.2223], ["C", 0.6667, 0.1667, 0.2223], ["C", 0.8333, 0.5, 0.2223], ["C", 0.0, 0.8333, 0.2223], ["C", 0.0, 0.3333, 0.2223], ["H", 0.1667, 0.6667, 0.2445], ["H", 0.3333, 0.0, 0.2445], ["H", 0.1667, 0.1667, 0.2445], ["H", 0.3333, 0.5, 0.2445], ["H", 0.5, 0.8333, 0.2445], ["H", 0.5, 0.3333, 0.2445], ["H", 0.6667, 0.6667, 0.2445], ["H", 0.8333, 0.0, 0.2445], ["H", 0.6667, 0.1667, 0.2445], ["H", 0.8333, 0.5, 0.2445], ["H", 0.0, 0.8333, 0.2445], ["H", 0.0, 0.3333, 0.2445], ["Ca", 0.2263, 0.8719, 0.7542], ["O", 0.8375, 0.6667, 0.6037], ["O", 0.2572, 0.3351, 0.7744], ["O", 0.9992, 0.0029, 0.6053], ["O", 0.4689, 0.3956, 0.8309], ["Ca", 0.4105, 0.4928, 0.6943], ["Ca", 0.918, 0.224, 0.819], ["O", 0.8427, 0.169, 0.9647], ["O", 0.6547, 0.7669, 0.7678], ["O", 0.4923, 0.6509, 0.9149], ["O", 0.3099, 0.3281, 0.9134], ["O", 0.4548, 0.9612, 0.7395], ["Ca", 0.6875, 0.1308, 0.8782], ["O", 0.1693, 0.9845, 0.919], ["O", 0.5936, 0.6093, 0.6587], ["Zr", 0.004, 0.7974, 0.9358], ["Ca", 0.7368, 0.8419, 0.7171], ["O", 0.1558, 0.0148, 0.6638], ["O", 0.9212, 0.6071, 0.9183], ["O", 0.4742, 0.7197, 0.7168], ["O", 0.1617, 0.501, 0.9185], ["O", 0.8605, 0.0112, 0.6791], ["Zr", 0.3234, 0.5025, 0.9369], ["Zr", 0.3256, 0.7427, 0.6911], ["O", 0.5686, 0.705, 0.8323], ["Ca", 0.7709, 0.6214, 0.7638], ["O", 0.4698, 0.8145, 0.6577], ["Zr", 0.8716, 0.1973, 0.6988], ["O", 0.328, 0.6518, 0.9669], ["O", 0.8662, 0.5976, 0.6586], ["O", 0.8108, 0.3379, 0.7173], ["Ca", 0.5113, 0.1883, 0.9379], ["Ca", 0.6778, 0.1775, 0.754], ["Ca", 0.009, 0.178, 0.6337], ["O", 0.3073, 0.6802, 0.7769], ["Ca", 0.0237, 0.8403, 0.6303], ["O", 0.786, 0.0628, 0.7328], ["Ca", 0.6854, 0.8481, 0.6473], ["O", 0.0034, 0.1536, 0.9173], ["O", 0.1871, 0.761, 0.6585], ["Ca", 0.4703, 0.8339, 0.9382], ["O", 0.5086, 0.0065, 0.6022], ["Ca", 0.0921, 0.3508, 0.8822], ["O", 0.6745, 0.5863, 0.8744], ["O", 0.8062, 0.6704, 0.7184], ["Ca", 0.6718, 0.6049, 0.9327], ["O", 0.8421, 0.6842, 0.9669], ["O", 0.6115, 0.9789, 0.7887], ["Ca", 0.1637, 0.1579, 0.6993], ["Ca", 0.0537, 0.9301, 0.7934], ["Ca", 0.4574, 0.3621, 0.8778], ["O", 0.6867, 0.3602, 0.6037], ["Ca", 0.9995, 0.5396, 0.8058], ["O", 0.7469, 0.0116, 0.8452], ["Ca", 0.0172, 0.7747, 0.6921], ["O", 0.0124, 0.7057, 0.7758], ["O", 0.4931, 0.5019, 0.9653], ["O", 0.6907, 0.3493, 0.9644], ["O", 0.1446, 0.0539, 0.7434], ["Ca", 0.0128, 0.1827, 0.7587], ["O", 0.6687, 0.8491, 0.9654], ["Ca", 0.6703, 0.1893, 0.6329], ["Zr", 0.3498, 0.2361, 0.7577], ["Ca", 0.813, 0.4738, 0.8793], ["O", 0.1469, 0.8121, 0.9663], ["Ca", 0.3606, 0.5236, 0.6324], ["O", 0.8806, 0.32, 0.8917], ["Zr", 0.8227, 0.0026, 0.9362], ["O", 0.3117, 0.0765, 0.7888], ["O", 0.1837, 0.8363, 0.6028], ["O", 0.3342, 0.1682, 0.6048], ["Zr", 0.6695, 0.5767, 0.8328], ["O", 0.9308, 0.3429, 0.7783], ["O", 0.1593, 0.7155, 0.7168], ["O", 0.1772, 0.3281, 0.9657], ["O", 0.8361, 0.1714, 0.6047], ["O", 0.4345, 0.0472, 0.6523], ["Zr", 0.6794, 0.5204, 0.6327], ["O", 0.1137, 0.4213, 0.8357], ["Zr", 0.3494, 0.1776, 0.646], ["O", 0.2831, 0.3135, 0.6609], ["Zr", 0.4895, 0.8142, 0.7581], ["O", 0.0025, 0.0009, 0.9653], ["Ca", 0.699, 0.4458, 0.6968], ["O", 0.8399, 0.8354, 0.9195], ["O", 0.3277, 0.1687, 0.9659], ["Ca", 0.3207, 0.5051, 0.8079], ["O", 0.1675, 0.3555, 0.6054], ["O", 0.4968, 0.0103, 0.9655], ["O", 0.5732, 0.3355, 0.6556], ["O", 0.6609, 0.9738, 0.9109], ["O", 0.5161, 0.4992, 0.6041], ["Ca", 0.0378, 0.4919, 0.7392], ["Ca", 0.5213, 0.2351, 0.8103], ["O", 0.064, 0.2978, 0.716], ["Zr", 0.7175, 0.8869, 0.8078], ["O", 0.9267, 0.0436, 0.7978], ["Ca", 0.6549, 0.7979, 0.8783], ["O", 0.6606, 0.8259, 0.6039], ["O", 0.7738, 0.4535, 0.8311], ["O", 0.8206, 0.7507, 0.8112], ["O", 0.3276, 0.6794, 0.6045], ["O", 0.5746, 0.3385, 0.7697], ["O", 0.2403, 0.5483, 0.6766], ["Ca", 0.9326, 0.4016, 0.9355], ["O", 0.5782, 0.262, 0.8931], ["Ca", 0.0329, 0.5191, 0.6509], ["Zr", 0.3566, 0.8629, 0.6299], ["Zr", 0.1719, 0.1521, 0.9363], ["O", 0.4004, 0.3083, 0.7177], ["O", 0.8853, 0.283, 0.6597]]}, "structure_after_r2scan": {"lattice_angstrom": [[9.228, 5.328, 0.0], [-9.228, 5.328, 0.0], [0.0, 0.0, 48.149]], "sites_fractional": [["Si", 0.9997, 0.4995, 0.5616], ["Si", 0.1687, 0.8358, 0.5688], ["Si", 0.9985, 0.0008, 0.571], ["Si", 0.1676, 0.3361, 0.5706], ["Si", 0.3361, 0.6683, 0.57], ["Si", 0.3324, 0.1666, 0.5702], ["Si", 0.502, 0.4999, 0.5696], ["Si", 0.6664, 0.8332, 0.5707], ["Si", 0.5002, 0.9987, 0.5687], ["Si", 0.666, 0.3338, 0.5696], ["Si", 0.8317, 0.6679, 0.5697], ["Si", 0.83, 0.1643, 0.5704], ["C", 0.168, 0.6674, 0.5561], ["C", 0.3337, 0.0011, 0.556], ["C", 0.1661, 0.1681, 0.5572], ["C", 0.3346, 0.5012, 0.5571], ["C", 0.4999, 0.8327, 0.556], ["C", 0.4996, 0.3326, 0.5564], ["C", 0.6668, 0.6666, 0.5562], ["C", 0.8331, 0.0004, 0.5567], ["C", 0.6664, 0.1679, 0.5565], ["C", 0.8329, 0.5011, 0.556], ["C", 0.0001, 0.8337, 0.557], ["C", 0.9991, 0.332, 0.5562], ["Si", 0.1677, 0.6673, 0.5162], ["Si", 0.3333, 0.0008, 0.5171], ["Si", 0.1667, 0.1669, 0.5178], ["Si", 0.3342, 0.5003, 0.5175], ["Si", 0.5004, 0.8328, 0.5172], ["Si", 0.4993, 0.3325, 0.5173], ["Si", 0.6667, 0.6671, 0.5173], ["Si", 0.8329, 0.9997, 0.5177], ["Si", 0.6661, 0.1662, 0.5173], ["Si", 0.8324, 0.5001, 0.5162], ["Si", 0.9997, 0.8341, 0.5175], ["Si", 0.9997, 0.332, 0.5164], ["C", 0.1667, 0.5, 0.5039], ["C", 0.3333, 0.8333, 0.5039], ["C", 0.1667, 1.0, 0.5039], ["C", 0.3333, 0.3333, 0.5039], ["C", 0.5, 0.6667, 0.5039], ["C", 0.5, 0.1667, 0.5039], ["C", 0.6667, 0.5, 0.5039], ["C", 0.8333, 0.8333, 0.5039], ["C", 0.6667, 1.0, 0.5039], ["C", 0.8333, 0.3333, 0.5039], ["C", 0.0, 0.6667, 0.5039], ["C", 0.0, 0.1667, 0.5039], ["Si", 0.1667, 0.5, 0.4646], ["Si", 0.3333, 0.8333, 0.4646], ["Si", 0.1667, 1.0, 0.4646], ["Si", 0.3333, 0.3333, 0.4646], ["Si", 0.5, 0.6667, 0.4646], ["Si", 0.5, 0.1667, 0.4646], ["Si", 0.6667, 0.5, 0.4646], ["Si", 0.8333, 0.8333, 0.4646], ["Si", 0.6667, 1.0, 0.4646], ["Si", 0.8333, 0.3333, 0.4646], ["Si", 0.0, 0.6667, 0.4646], ["Si", 0.0, 0.1667, 0.4646], ["C", 0.1667, 0.6667, 0.4515], ["C", 0.3333, 0.0, 0.4515], ["C", 0.1667, 0.1667, 0.4515], ["C", 0.3333, 0.5, 0.4515], ["C", 0.5, 0.8333, 0.4515], ["C", 0.5, 0.3333, 0.4515], ["C", 0.6667, 0.6667, 0.4515], ["C", 0.8333, 0.0, 0.4515], ["C", 0.6667, 0.1667, 0.4515], ["C", 0.8333, 0.5, 0.4515], ["C", 0.0, 0.8333, 0.4515], ["C", 0.0, 0.3333, 0.4515], ["Si", 0.1667, 0.6667, 0.4123], ["Si", 0.3333, 0.0, 0.4123], ["Si", 0.1667, 0.1667, 0.4123], ["Si", 0.3333, 0.5, 0.4123], ["Si", 0.5, 0.8333, 0.4123], ["Si", 0.5, 0.3333, 0.4123], ["Si", 0.6667, 0.6667, 0.4123], ["Si", 0.8333, 0.0, 0.4123], ["Si", 0.6667, 0.1667, 0.4123], ["Si", 0.8333, 0.5, 0.4123], ["Si", 0.0, 0.8333, 0.4123], ["Si", 0.0, 0.3333, 0.4123], ["C", 1.0, 0.5, 0.3993], ["C", 0.1667, 0.8333, 0.3993], ["C", 0.0, 0.0, 0.3993], ["C", 0.1667, 0.3333, 0.3993], ["C", 0.3333, 0.6667, 0.3993], ["C", 0.3333, 0.1667, 0.3993], ["C", 0.5, 0.5, 0.3993], ["C", 0.6667, 0.8333, 0.3993], ["C", 0.5, 1.0, 0.3993], ["C", 0.6667, 0.3333, 0.3993], ["C", 0.8333, 0.6667, 0.3993], ["C", 0.8333, 0.1667, 0.3993], ["Si", 1.0, 0.5, 0.36], ["Si", 0.1667, 0.8333, 0.36], ["Si", 0.0, 0.0, 0.36], ["Si", 0.1667, 0.3333, 0.36], ["Si", 0.3333, 0.6667, 0.36], ["Si", 0.3333, 0.1667, 0.36], ["Si", 0.5, 0.5, 0.36], ["Si", 0.6667, 0.8333, 0.36], ["Si", 0.5, 1.0, 0.36], ["Si", 0.6667, 0.3333, 0.36], ["Si", 0.8333, 0.6667, 0.36], ["Si", 0.8333, 0.1667, 0.36], ["C", 0.1667, 0.6667, 0.3469], ["C", 0.3333, 0.0, 0.3469], ["C", 0.1667, 0.1667, 0.3469], ["C", 0.3333, 0.5, 0.3469], ["C", 0.5, 0.8333, 0.3469], ["C", 0.5, 0.3333, 0.3469], ["C", 0.6667, 0.6667, 0.3469], ["C", 0.8333, 0.0, 0.3469], ["C", 0.6667, 0.1667, 0.3469], ["C", 0.8333, 0.5, 0.3469], ["C", 0.0, 0.8333, 0.3469], ["C", 0.0, 0.3333, 0.3469], ["H", 0.1667, 0.6667, 0.3247], ["H", 0.3333, 0.0, 0.3247], ["H", 0.1667, 0.1667, 0.3247], ["H", 0.3333, 0.5, 0.3247], ["H", 0.5, 0.8333, 0.3247], ["H", 0.5, 0.3333, 0.3247], ["H", 0.6667, 0.6667, 0.3247], ["H", 0.8333, 0.0, 0.3247], ["H", 0.6667, 0.1667, 0.3247], ["H", 0.8333, 0.5, 0.3247], ["H", 0.0, 0.8333, 0.3247], ["H", 0.0, 0.3333, 0.3247], ["Si", 0.0005, 0.5008, 0.0078], ["Si", 0.1636, 0.8311, 0.9994], ["Si", 0.9989, 0.998, 0.9999], ["Si", 0.1692, 0.3306, 0.9995], ["Si", 0.3327, 0.6617, 0.0003], ["Si", 0.3325, 0.1652, 0.9998], ["Si", 0.4983, 0.4976, 0.9989], ["Si", 0.6649, 0.8328, 0.9991], ["Si", 0.498, 0.0004, 0.999], ["Si", 0.6698, 0.3336, 0.9978], ["Si", 0.8339, 0.6706, 0.0001], ["Si", 0.8297, 0.1625, 0.998], ["C", 0.1683, 0.667, 0.0135], ["C", 0.3309, 0.9977, 0.0126], ["C", 0.1653, 0.1645, 0.013], ["C", 0.3324, 0.4967, 0.0133], ["C", 0.4981, 0.8323, 0.0124], ["C", 0.502, 0.3325, 0.012], ["C", 0.6648, 0.6657, 0.0125], ["C", 0.8327, 0.9993, 0.0124], ["C", 0.6672, 0.1667, 0.0121], ["C", 0.8331, 0.5013, 0.0128], ["C", 0.0, 0.8337, 0.0134], ["C", 0.9994, 0.3312, 0.0117], ["Si", 0.1678, 0.6677, 0.0531], ["Si", 0.3327, 0.9998, 0.0518], ["Si", 0.1668, 0.1662, 0.0521], ["Si", 0.3338, 0.4991, 0.0522], ["Si", 0.5, 0.8332, 0.0518], ["Si", 0.5003, 0.3327, 0.0515], ["Si", 0.6661, 0.6668, 0.0518], ["Si", 0.8326, 0.9994, 0.0518], ["Si", 0.6661, 0.1661, 0.0515], ["Si", 0.8323, 0.5, 0.0529], ["Si", 0.0001, 0.8342, 0.0522], ["Si", 0.9997, 0.3321, 0.0527], ["C", 0.1667, 0.5, 0.0653], ["C", 0.3333, 0.8333, 0.0653], ["C", 0.1667, 1.0, 0.0653], ["C", 0.3333, 0.3333, 0.0653], ["C", 0.5, 0.6667, 0.0653], ["C", 0.5, 0.1667, 0.0653], ["C", 0.6667, 0.5, 0.0653], ["C", 0.8333, 0.8333, 0.0653], ["C", 0.6667, 1.0, 0.0653], ["C", 0.8333, 0.3333, 0.0653], ["C", 0.0, 0.6667, 0.0653], ["C", 0.0, 0.1667, 0.0653], ["Si", 0.1667, 0.5, 0.1046], ["Si", 0.3333, 0.8333, 0.1046], ["Si", 0.1667, 1.0, 0.1046], ["Si", 0.3333, 0.3333, 0.1046], ["Si", 0.5, 0.6667, 0.1046], ["Si", 0.5, 0.1667, 0.1046], ["Si", 0.6667, 0.5, 0.1046], ["Si", 0.8333, 0.8333, 0.1046], ["Si", 0.6667, 1.0, 0.1046], ["Si", 0.8333, 0.3333, 0.1046], ["Si", 0.0, 0.6667, 0.1046], ["Si", 0.0, 0.1667, 0.1046], ["C", 0.1667, 0.6667, 0.1177], ["C", 0.3333, 0.0, 0.1177], ["C", 0.1667, 0.1667, 0.1177], ["C", 0.3333, 0.5, 0.1177], ["C", 0.5, 0.8333, 0.1177], ["C", 0.5, 0.3333, 0.1177], ["C", 0.6667, 0.6667, 0.1177], ["C", 0.8333, 0.0, 0.1177], ["C", 0.6667, 0.1667, 0.1177], ["C", 0.8333, 0.5, 0.1177], ["C", 0.0, 0.8333, 0.1177], ["C", 0.0, 0.3333, 0.1177], ["Si", 0.1667, 0.6667, 0.1569], ["Si", 0.3333, 0.0, 0.1569], ["Si", 0.1667, 0.1667, 0.1569], ["Si", 0.3333, 0.5, 0.1569], ["Si", 0.5, 0.8333, 0.1569], ["Si", 0.5, 0.3333, 0.1569], ["Si", 0.6667, 0.6667, 0.1569], ["Si", 0.8333, 0.0, 0.1569], ["Si", 0.6667, 0.1667, 0.1569], ["Si", 0.8333, 0.5, 0.1569], ["Si", 0.0, 0.8333, 0.1569], ["Si", 0.0, 0.3333, 0.1569], ["C", 1.0, 0.5, 0.1698], ["C", 0.1667, 0.8333, 0.1698], ["C", 0.0, 0.0, 0.1698], ["C", 0.1667, 0.3333, 0.1698], ["C", 0.3333, 0.6667, 0.1698], ["C", 0.3333, 0.1667, 0.1698], ["C", 0.5, 0.5, 0.1698], ["C", 0.6667, 0.8333, 0.1698], ["C", 0.5, 1.0, 0.1698], ["C", 0.6667, 0.3333, 0.1698], ["C", 0.8333, 0.6667, 0.1698], ["C", 0.8333, 0.1667, 0.1698], ["Si", 1.0, 0.5, 0.2092], ["Si", 0.1667, 0.8333, 0.2092], ["Si", 0.0, 0.0, 0.2092], ["Si", 0.1667, 0.3333, 0.2092], ["Si", 0.3333, 0.6667, 0.2092], ["Si", 0.3333, 0.1667, 0.2092], ["Si", 0.5, 0.5, 0.2092], ["Si", 0.6667, 0.8333, 0.2092], ["Si", 0.5, 1.0, 0.2092], ["Si", 0.6667, 0.3333, 0.2092], ["Si", 0.8333, 0.6667, 0.2092], ["Si", 0.8333, 0.1667, 0.2092], ["C", 0.1667, 0.6667, 0.2223], ["C", 0.3333, 0.0, 0.2223], ["C", 0.1667, 0.1667, 0.2223], ["C", 0.3333, 0.5, 0.2223], ["C", 0.5, 0.8333, 0.2223], ["C", 0.5, 0.3333, 0.2223], ["C", 0.6667, 0.6667, 0.2223], ["C", 0.8333, 0.0, 0.2223], ["C", 0.6667, 0.1667, 0.2223], ["C", 0.8333, 0.5, 0.2223], ["C", 0.0, 0.8333, 0.2223], ["C", 0.0, 0.3333, 0.2223], ["H", 0.1667, 0.6667, 0.2445], ["H", 0.3333, 0.0, 0.2445], ["H", 0.1667, 0.1667, 0.2445], ["H", 0.3333, 0.5, 0.2445], ["H", 0.5, 0.8333, 0.2445], ["H", 0.5, 0.3333, 0.2445], ["H", 0.6667, 0.6667, 0.2445], ["H", 0.8333, 0.0, 0.2445], ["H", 0.6667, 0.1667, 0.2445], ["H", 0.8333, 0.5, 0.2445], ["H", 0.0, 0.8333, 0.2445], ["H", 0.0, 0.3333, 0.2445], ["Ca", 0.1667, 0.8117, 0.7511], ["O", 0.826, 0.6556, 0.6037], ["O", 0.2146, 0.2711, 0.7746], ["O", 0.9988, 0.997, 0.6047], ["O", 0.4485, 0.3488, 0.8303], ["Ca", 0.3839, 0.4594, 0.693], ["Ca", 0.8966, 0.1751, 0.819], ["O", 0.8391, 0.1629, 0.9641], ["O", 0.5964, 0.7058, 0.7681], ["O", 0.4837, 0.6454, 0.9153], ["O", 0.3093, 0.3209, 0.9144], ["O", 0.3807, 0.8705, 0.7317], ["Ca", 0.6758, 0.1135, 0.8777], ["O", 0.1632, 0.978, 0.9183], ["O", 0.5726, 0.5907, 0.6582], ["Zr", 0.0002, 0.7888, 0.9359], ["Ca", 0.6947, 0.7985, 0.7164], ["O", 0.1377, 0.9922, 0.6623], ["O", 0.9204, 0.5995, 0.9181], ["O", 0.4422, 0.6698, 0.7172], ["O", 0.154, 0.4887, 0.9178], ["O", 0.8382, 0.9761, 0.6804], ["Zr", 0.3161, 0.4954, 0.9371], ["Zr", 0.3059, 0.7244, 0.6927], ["O", 0.5348, 0.6633, 0.8328], ["Ca", 0.7279, 0.5734, 0.7635], ["O", 0.4551, 0.8004, 0.6601], ["Zr", 0.8342, 0.1555, 0.6987], ["O", 0.3221, 0.6473, 0.9666], ["O", 0.8435, 0.5765, 0.6598], ["O", 0.7745, 0.2967, 0.718], ["Ca", 0.5091, 0.1821, 0.9387], ["Ca", 0.6512, 0.1371, 0.7556], ["Ca", 0.0008, 0.171, 0.6317], ["O", 0.2485, 0.6084, 0.775], ["Ca", 0.0121, 0.8233, 0.6294], ["O", 0.7459, 0.0182, 0.7327], ["Ca", 0.6664, 0.8282, 0.6473], ["O", 0.0001, 0.1429, 0.9165], ["O", 0.1731, 0.7431, 0.6583], ["Ca", 0.469, 0.8299, 0.9388], ["O", 0.4983, 0.9935, 0.6024], ["Ca", 0.0809, 0.3357, 0.8821], ["O", 0.6479, 0.5548, 0.875], ["O", 0.7691, 0.6337, 0.719], ["Ca", 0.6644, 0.5991, 0.9333], ["O", 0.8386, 0.6777, 0.9666], ["O", 0.551, 0.9195, 0.7861], ["Ca", 0.1264, 0.1252, 0.6964], ["Ca", 0.0025, 0.87, 0.7934], ["Ca", 0.4375, 0.3253, 0.878], ["O", 0.6767, 0.3526, 0.6033], ["Ca", 0.9794, 0.4959, 0.8054], ["O", 0.7071, 0.9753, 0.8428], ["Ca", 0.9826, 0.7536, 0.6925], ["O", 0.9664, 0.6477, 0.7743], ["O", 0.4881, 0.4972, 0.9653], ["O", 0.6895, 0.3465, 0.9643], ["O", 0.1019, 0.9985, 0.7386], ["Ca", 0.9724, 0.1318, 0.7575], ["O", 0.6656, 0.8421, 0.9651], ["Ca", 0.6568, 0.1768, 0.6314], ["Zr", 0.3017, 0.1743, 0.7549], ["Ca", 0.8022, 0.46, 0.8806], ["O", 0.1461, 0.8086, 0.9661], ["Ca", 0.3416, 0.5067, 0.6321], ["O", 0.8698, 0.3035, 0.8917], ["Zr", 0.8189, 0.9929, 0.9357], ["O", 0.2503, 0.0029, 0.7866], ["O", 0.1795, 0.831, 0.6026], ["O", 0.3315, 0.1638, 0.6041], ["Zr", 0.6428, 0.5361, 0.8332], ["O", 0.8917, 0.2878, 0.7788], ["O", 0.101, 0.6524, 0.7125], ["O", 0.171, 0.3223, 0.9656], ["O", 0.8325, 0.1725, 0.6038], ["O", 0.4215, 0.0333, 0.6516], ["Zr", 0.6637, 0.5059, 0.632], ["O", 0.0924, 0.3752, 0.8346], ["Zr", 0.331, 0.158, 0.6453], ["O", 0.2542, 0.2877, 0.6592], ["Zr", 0.4339, 0.7495, 0.7572], ["O", 0.9985, 0.9949, 0.9651], ["Ca", 0.677, 0.4157, 0.6958], ["O", 0.8359, 0.8254, 0.9192], ["O", 0.3257, 0.1639, 0.9659], ["Ca", 0.2891, 0.4503, 0.8066], ["O", 0.1603, 0.3464, 0.6041], ["O", 0.4953, 0.0062, 0.9655], ["O", 0.5522, 0.3192, 0.6548], ["O", 0.6574, 0.9614, 0.9103], ["O", 0.507, 0.4955, 0.6036], ["Ca", 0.0038, 0.4466, 0.7399], ["Ca", 0.4462, 0.1528, 0.8091], ["O", 0.0258, 0.2582, 0.716], ["Zr", 0.6678, 0.8375, 0.8065], ["O", 0.879, 0.9884, 0.7956], ["Ca", 0.6289, 0.7695, 0.8776], ["O", 0.6629, 0.8276, 0.6037], ["O", 0.7795, 0.4531, 0.8333], ["O", 0.774, 0.704, 0.8083], ["O", 0.3281, 0.6742, 0.6041], ["O", 0.5171, 0.2552, 0.7692], ["O", 0.2278, 0.5279, 0.6767], ["Ca", 0.9263, 0.3876, 0.9355], ["O", 0.5659, 0.2368, 0.8932], ["Ca", 0.0121, 0.4967, 0.6612], ["Zr", 0.3435, 0.8458, 0.6305], ["Zr", 0.1679, 0.1446, 0.9369], ["O", 0.358, 0.2649, 0.717], ["O", 0.8593, 0.2522, 0.6609]]}, "definitions": "The barrier for holes is the channel's valence edge less the insulator's, and that for electrons is the insulator's conduction edge less the channel's. By our own rule, the glass's valence edge passes over one filled level for every 20 anions, which in oxides usually puts it 0.2 to 0.7 eV under the highest, and with nitrogen can put it further. Its conduction edge passes over up to as many empty levels that are spread over fewer than ten atoms.", "run_times": ["r²SCAN and HSE06 on the channel's crystal (8 atoms): 8 s on 16 vCPUs (Intel Xeon).", "melt, quench and vibrations of the glass with PET-MAD, 6 runs (108 atoms): 2,008 to 2,227 s each on 4 vCPUs (AMD EPYC).", "r²SCAN relaxation of the glass in the DFT code, 6 runs (108 atoms): 171 to 905 s each on 16 vCPUs (Intel Xeon).", "levels of the glass in the DFT code, once with HSE06 and twice with dielectric-dependent PBE0, 6 runs (108 atoms): 386 to 726 s each on 16 vCPUs (Intel Xeon).", "melt and quench of the insulator on the channel with PET-MAD, 10 runs (279 atoms): 789 to 1,570 s each on 16 vCPUs (AMD EPYC, Intel Xeon).", "r²SCAN relaxation of the stack in the DFT code, 10 runs (375 atoms): 189 to 492 s each on 16 vCPUs (Intel Xeon)."]}